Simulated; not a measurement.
{"formula": "MnRu4Al3", "space_group": "Pmmm", "property": "magnetocrystalline anisotropy and orbital moments", "method": {"name": "r²SCAN with spin–orbit coupling, in the projected form, by second variation, summed by tetrahedra", "program": "dft", "known_error": "On 20 ferromagnetic metals in our tests, given their measured structures and orders, it had the measured easy direction for 16 and the anisotropy constant within a factor of two for 10, but another order can reverse its sign. r²SCAN has no unique form for spins that can tilt. On 60 random magnets with small cells, in the DFT code but with smearing, older PAW data and coarser k-meshes, the spin–orbit part in its multicollinear form, which we trust less, differed from the projected form's by a median of 21%, and had the other sign for 6. In the projected form, second variation came within 10% of self-consistent runs for 56 of the 58 of those that had both."}, "notes": ["The anisotropy field is 2K/M, the magnetic hardness is √(K/μ₀M²), and the bound on the energy product is for a coercivity as large as that field.", "The anisotropy is for 0 K, and includes the dipolar energy. We haven't tested the orbital moments against measurements.", "An element's sites are numbered as they come in the structure.", "The remaining notes are on the crystal's structure and ground state.", "r²SCAN can give a metal moments that are too large, or that the real one lacks, and can choose the wrong order."], "values": {"anisotropy_constant_MJ_per_m3": 0.31, "anisotropy_energy_meV_per_magnetic_atom": 0.2, "easy_axis": "c", "hard_axis": "a", "direction_is_clear_of_the_k_point_error": true, "anisotropy_field_T": 2.6, "magnetic_hardness_parameter": 2.07, "bound_on_the_energy_product_kJ_per_m3": 18, "spin_magnetisation_T": 0.3, "orbital_moments_μB": {"spins along c": {"Mn": 0.022, "Ru1": 0.028, "Ru2": 0.009, "Ru3": 0.023, "Al1": 0.0}, "spins along b": {"Mn": 0.023, "Ru1": 0.024, "Ru2": 0.005, "Ru3": 0.027, "Al1": -0.002}}}, "structure": {"cell": {"a": 2.987, "b": 4.219, "c": 8.427}, "sites": [["Mn", "1a", 0, 0, 0], ["Ru", "1f", 0.5, 0.5, 0], ["Ru", "1h", 0.5, 0.5, 0.5], ["Ru", "2s", 0.5, 0, 0.2463], ["Al", "1c", 0, 0, 0.5], ["Al", "2r", 0, 0.5, 0.25]], "relaxed_in": "r²SCAN", "starting_structure": "a calculated one from the Alexandria database"}, "ground_state": {"method": "r²SCAN", "program": "dft", "energy_above_hull_meV_per_atom": 24, "magnetic_order": "ferromagnetic"}, "notes_on_the_results": {"notes": ["Spin–orbit coupling is added to the collinear state by second variation. In r²SCAN the spin moments within atomic spheres are Mn 3.24, Ru1 −0.15, Ru2 −0.06, Ru3 −0.18 μB.", "The easiest direction is c. Spins along b cost 0.204 meV per magnetic atom more, and along a, the hardest, 0.328. The barrier between the first two is K = 0.308 MJ/m³, to within about 0.132 from the k-points and how they are summed.", "In meV per magnetic atom, the energy along b less that along c is made of +0.067 from spin–orbit coupling in second variation with smearing, +0.174 from removing the smearing and −0.037 from the dipolar fields between the atoms (without a sample's shape). Half the change in each element's spin–orbit energy is Mn −0.053, Ru +0.092, Al +0.000. That splits what two elements cause together equally between them, and would add up to the first part if second order were exact. Here the shares add up to +0.038, which is far from it, so they are at best a rough guide to which element causes the anisotropy.", "Orbital moments are means over a site's atoms, projected on orthogonalised (Löwdin) atomic orbitals, in second variation, and positive where parallel to the atom's spin.", "The dipolar part is summed over the spin density of the run without spin–orbit coupling. It leaves out each atom's field on itself, taking an atom to be all the points that lie nearest to it. With touching spheres as the atoms, it would be −0.038 meV per magnetic atom, in place of −0.037.", "In its projected form, r²SCAN sees the spin density only along the direction that is being tested, so a tilt of the spins away from that direction has no exchange field.", "The finest k-mesh has 13,230 points. The directions' energies are summed on it by tetrahedra, which have no smearing but converge more slowly with the k-mesh. The density, the spin and orbital moments and the elements' shares have a Gaussian smearing of 0.1 eV. The PAW data and the cutoff, of 528 eV, are the defaults of the DFT code.", "The remaining notes are on the crystal's structure and ground state.", "The crystal lies 24 meV per atom above another structure of this formula, one built by analogy with a form of MoRu₄Al₃, in space group P4/mmm."]}, "run_times": {"this_property": ["r²SCAN single point (8 atoms, 490 k-points, spin-polarised): 22 s on 4 vCPUs (Intel Xeon).", "NumPy and SciPy, dipolar sum over the spin density: 3 s on 4 vCPUs (Intel Xeon).", "r²SCAN single point with force-theorem magnetic anisotropy, continued from the converged state, 2 runs (8 atoms, 490 k-points, spin-polarised): 3.1 min (3,920-point k-mesh for the non-self-consistent bands) and 7.9 min (13,230-point k-mesh for the non-self-consistent bands) on 4 vCPUs (Intel Xeon).", "Together these used 46 vCPU-minutes."]}}